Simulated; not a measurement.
{"defect": "a dangling bond on Si, backed by two Si and one O", "passivant": "NH₂", "place": "0.6 Å into the Si from interface 2, the lower (001) face of Si under Al₂O₃", "stack": "Al₂O₃ on Si(001)", "series": ["one dangling bond's passivants (at H120, a dangling bond on Si, backed by two Si and one O) in a stack of Al₂O₃ on Si(001), by the passivant", "NH₂ on the dangling bonds in a stack of Al₂O₃ on Si(001)"], "model": "The clean cell has 255 atoms and is 10.9 × 10.9 Å in the plane. It repeats 17 Å of Si and 15 Å of amorphous Al₂O₃, with no vacuum. The cell is a periodic stack of 17 Å of Si(001), at its own r²SCAN lattice in the plane, and 15 Å of amorphous Al₂O₃, of about 3.2 g/cm³. The channel's two faces have 24 Si–O and 4 Si–H bonds, and 2 Si–Si between their own atoms. The film has just enough oxygen to close every shell. The learned potentials NEP89 and PET-MAD melted the film and cooled it over about 110 ps, with restraints that kept the faces' chosen bonds, the layers and a small dipole, and kept it from crystallising. It was chosen from several such quenches for a clean gap and a weak field in the channel, in r²SCAN. r²SCAN made and undid 12 defects in it, to let it settle, and relaxed its atoms and its period. A real interface has many local structures, and this is only one model. The disorder of so small a cell leaves a built-in field of about 0.7 V/nm in the film, in HSE06, which shifts its levels with depth.", "method": "Plane-wave PAW DFT in our DFT code, with waves that fade out about a cutoff of 510 eV and end at 561, the one k-point (¼, ¼, ¼) and 0.01 eV of Gaussian smearing. The meta-GGA r²SCAN and the screened hybrid HSE06 each relaxed all the atoms, at a fixed lattice. The learned potential PET-MAD, which knows no charge, relaxed 11 starts of the bare defect and 64 with the passivant, and proposed their forms. Rough neutral single points, and then the relaxed states' orbitals, suggested which charges could be stable with the Fermi level between about -1.6 and 2.0 eV on HSE06's scale below. No charge past ±4 was tried, nor past ±2 in a cell that differs from the clean one only by an O atom or an added H. r²SCAN relaxed the likeliest forms, and any that were built by rule, with the charge +1, 0 or −1 when bare and +2, +1 or 0 with the passivant. In each charge that the passivated one held, it also relaxed any new form among the lowest two that another learned potential found from those forms and 32 or more distortions. For the passivated defect that search had two rounds, whose starts and forms are counted together, repeats included. The second had more and other distortions, and handed up to twice as many forms to r²SCAN. HSE06 relaxed the lowest of them, and further starts. Each charge's lowest state was then solved again with a free spin and a search for lower electronic states. A charge counts only if it stays at the defect, and its periodic images are removed by this study's own solution of Komsa and Pasquarello's model for layered dielectrics. The single points are only of the charges that HSE06 holds. So small a cell can't show a shallow level. A layer's band edges are calculated apart, in the same functional on a k-mesh, and lined up by the potential at its inner atoms. They are the bulk material's, and lack a thin layer's confinement, though a monolayer's are those of the lone sheet. A crystal's have r²SCAN's shift from spin–orbit coupling, which nothing else has, and a glass's lie in the tails of its bands. No energy has vibrations or temperature.", "known_errors": "Against 10 measured activation energies of H₂'s reaction with dangling bonds and of the H's loss, with zero-point terms, HSE06 was 0.35 eV off on average (16% of their size). That missed our marks, but beat predicting no change between like cases. The others' mean misses were: HISS 0.36 eV (17%), r²SCAN 0.39 eV (18%). At the Si and Ge of a channel, its barriers counted from H₂ in the gas were on average 0.33 eV too low (21%), and its energies to free an H atom 0.48 eV too high (18%). Some of the measured barriers count from H₂ dissolved in the oxide, which could move that first error by 0.1 eV (6%) either way. Those are all in Si, SiGe, SiC or SiO₂, and no other material's, passivant's or step's energy was checked. r²SCAN's anharmonic X–H stretches were on average 2.6% from 12 measured ones, some of them on free surfaces. That failed our check, as it did no better between like cases than predicting no change. Against 10 measured levels of dangling bonds at Si and SiC under SiO₂, HSE06 was 0.58 eV off on average (28% of the gap). That failed our check, as it did no better between like cases than predicting no change. On Si its +1/0 levels were on average 0.31 eV too low (28%), and its 0/−1 levels 0.13 eV too high (12%). On SiC those of a C adatom over a second-layer C, which may not be the measured centre, were 2.01 eV too high (62%). Against 46 measured levels of main-group defects in bulk crystals, placed in the middle of such stacks' channels, HSE06 gave a value for 43, and was 0.13 eV off on average (7% of the gap). That missed our marks, but beat predicting no change between like cases. Against 24 measured levels of transition metals placed likewise, HSE06 was 0.18 eV off on average (13% of the gap). That passed our check. Against 9 measured levels in insulators, which are less surely assigned, HSE06 gave a value for 7, and was 0.54 eV off on average (8% of the insulator's calculated gap), mostly too low. That missed our marks, but beat predicting no change between like cases. Against 36 measured valence offsets at insulators, HSE06 was 0.73 eV off on average (36% of their size), mostly too low. That missed our marks, but beat predicting no change between like cases. HSE06's isotropic hyperfine couplings were a median of 22% from 9 measured ones. That missed our marks, but beat predicting no change between like cases. This stack's HSE06 barrier for holes from Si into amorphous Al₂O₃, as a mean over its interfaces, is 0.44 eV (14%) under the median of 4 laboratories' measurements, which span 0.8 eV. This stack's HSE06 barrier for electrons from the valence edge of Si into amorphous Al₂O₃, as a mean over its interfaces, is 0.74 eV (22%) under the median of 2 laboratories' measurements. A 4×4 k-mesh moved r²SCAN's formation energies of seven defects by up to 0.03 eV (about 1%) in a stack on Si that is 12 Å wide, and a Si vacancy's by 0.18 eV (about 5%) in one of 11 Å. The search for forms had one round unless the method says two, and it can miss a lower one, above all in a glass. After one round, a harder search put some charge over 0.1 eV lower in r²SCAN in 18 of 70 random defects, by 0.55 eV on average (19% of those formation energies) and up to 1.3. After two, a third round did so in 8 of 50 others, by 0.47 eV on average (23% of those formation energies) and up to 1.0. A state with fewer than two unpaired electrons had our DFT code's light search for lower electronic states, and its standard one lowered none of 180 such states. In 139 defects, VASP's r²SCAN levels on the same structures differed by 0.02 eV on average (0.8% of the first layer's HSE06 gap). In 73 cases drawn at random, a wider search from another seed found a passivated form over 0.1 eV lower in r²SCAN for 21, by up to 3.44 eV (74% of its binding energy). In 69 cases, VASP's r²SCAN binding energy on the same structures differed by 0.03 eV on average (0.5%).", "notes": ["The stack was built round an H atom at this site, so a larger passivant may have less room than one that was there as the insulator grew.", "In each charge the search preferred forms in which the passivant stays as a cap on that atom. One with other bonds can be lower.", "In HSE06 the passivant isn't only a cap, as it also bonds to other atoms: in charge 0, Al145. Such a charge's energies aren't those of one bond.", "Bare: In charge 0 the atoms ended in different forms in HSE06 and r²SCAN, so part of their difference is one of structure.", "With the passivant: Other charges were tried only in r²SCAN, which gave none that HSE06 took up. This cell can't show a shallow level.", "With the passivant: The defect may have further levels in its own layer's wider gap, since a charge whose orbital lies in the bands of Si can't be kept on it here."], "conventions": "Edges, levels and orbitals count from each functional's own valence edge of Si, where that layer comes nearest to the bare defect. A built-in field makes that edge vary with depth, which moves any energy that changes the charge. A binding energy is what it takes to remove the passivant, and a reaction energy is negative where passivation gives energy off. An energy at an edge or at mid-gap has the Fermi level there in Si, and each defect in its lowest held charge. Atoms keep their numbers in the clean stack, added ones follow those, and z runs across the layers. Each near atom is at its periodic image nearest the defect, so a bond may cross the cell's edge. An IAO charge is an atom's charge in our DFT code's intrinsic atomic orbitals.", "band_edges_eV": {"HSE06": {"Si": {"valence": 0.0, "conduction": 1.13}, "amorphous Al₂O₃": {"valence": -3.43, "conduction": 2.01}}, "HISS": {"Si": {"valence": 0.0, "conduction": 1.41}, "amorphous Al₂O₃": {"valence": -3.88, "conduction": 2.63}}, "TASK": {"Si": {"valence": 0.0, "conduction": 1.0}, "amorphous Al₂O₃": {"valence": -3.11, "conduction": 3.01}}, "r²SCAN": {"Si": {"valence": 0.0, "conduction": 0.76}, "amorphous Al₂O₃": {"valence": -2.83, "conduction": 1.54}}, "G₀W₀ from HSE06, in the bulk crystal, on HSE06's scale, with no like correction to the defect's levels": {"known_error": "G₀W₀'s edges aren't shown to be better than the hybrids'. It has no vertex terms or vibrations, its gap of Si is 1.41 eV, or 26% over the 1.12 measured at room temperature, and a start from r²SCAN made seven crystals' gaps 6 to 15% narrower.", "Si": {"valence": -0.55, "conduction": 0.86}}}, "binding_energy_eV": {"against a free NH₂ radical": {"with both in charge 0": {"HSE06": 4.35, "HISS": 4.41, "r²SCAN": 4.39}, "at the valence edge": {"HSE06": 4.05, "HISS": 4.0, "r²SCAN": 4.39}, "at mid-gap": {"HSE06": 4.3, "HISS": 4.41, "r²SCAN": 4.29}, "at the conduction edge": {"HSE06": 3.73, "HISS": 3.78, "r²SCAN": 3.91}}}, "reaction_energy_at_mid-gap_eV": {"exchanging atoms with N₂ molecules and H₂ molecules": {"HSE06": -2.82, "HISS": -3.06, "r²SCAN": -2.81}, "from NH₃, giving off 1/2 H₂": {"HSE06": -1.7, "HISS": -1.83, "r²SCAN": -1.82}}, "effect on the gap of Si": {"bare, it has a deep level in the gap; with the passivant, it is neutral across the gap": ["HSE06", "HISS", "r²SCAN"]}, "lowest_held_charges_as_the_Fermi_level_rises_through_that_gap": {"bare": {"HSE06": ["+1", "0", "−1"], "HISS": ["+1", "0", "−1"], "TASK": ["+1", "0", "−1"], "r²SCAN": ["0", "−1"]}, "passivated": {"HSE06": ["0"], "HISS": ["0"], "r²SCAN": ["0"]}}, "charge_transition_levels_eV": {"bare": {"+1/0": {"HSE06": 0.31, "HISS": 0.41, "TASK": 0.02, "r²SCAN": 0.0}, "0/−1": {"r²SCAN": 0.28}}, "passivated": "No deep level was found."}, "agreement_of_the_functionals": {"spread_of_the_binding_energy_at_mid-gap": "0.12 eV, or 3% of HSE06's binding energy", "all_give_the_reaction_with_the_elements_one_sign": true, "all_give_one_effect_on_the_gap": true}, "bare_at_mid-gap_in_HSE06": [{"charge": "−1", "net_spin_moment_mu_B": 0, "atoms": [{"atom": "Si2", "bonds_angstrom": {"O116": 1.956, "Si10": 2.356, "Si9": 2.423}, "bond_angles_degrees": [99.6, 102.7, 105.2], "iao_charge": 0.13, "iao_charge_in_the_clean_stack": 0.67}, {"atom": "Al132", "bonds_angstrom": {"O236": 1.829, "O164": 1.852, "O178": 1.899, "O198": 1.911, "O201": 1.945}, "iao_charge": 1.3, "iao_charge_in_the_clean_stack": 1.29}, {"atom": "O186", "bonds_angstrom": {"Al212": 1.76, "Al174": 1.781, "Al168": 2.15}, "bond_angles_degrees": [87.3, 110.5, 162.2], "iao_charge": -0.9, "iao_charge_in_the_clean_stack": -0.9}, {"atom": "O152", "bonds_angstrom": {"Al145": 1.751, "Al162": 1.832, "Al172": 1.845}, "bond_angles_degrees": [94.4, 109.8, 142.2], "iao_charge": -0.91, "iao_charge_in_the_clean_stack": -0.87}, {"atom": "Al253", "bonds_angstrom": {"O247": 1.76, "O165": 1.81, "O147": 1.823, "O116": 1.871}, "bond_angles_degrees": [91.1, 101.3, 113.8, 115.8, 115.8, 119.9], "iao_charge": 1.35, "iao_charge_in_the_clean_stack": 1.37}, {"atom": "O227", "bonds_angstrom": {"Al181": 1.768, "Al226": 1.775, "Al162": 1.941}, "bond_angles_degrees": [105.8, 115.3, 135.6], "iao_charge": -0.9, "iao_charge_in_the_clean_stack": -0.88}], "new_bonds_angstrom": {"O116–Al253": 1.87}, "broken_bonds_angstrom": {"Al132–O186": 2.41, "O152–Al253": 2.95, "O227–Al253": 3.24}, "largest_move_of_a_host_atom_angstrom": {"within 5 Å": 1.01, "beyond": 0.24}, "localised_orbitals": [{"eV": -0.06, "spin": "both", "filling": 1.0, "share_on_the_near_atoms": 0.75, "largest_shares": {"Si2": 0.41, "Si10": 0.1, "Si9": 0.06}}], "included_correction_for_periodic_images_eV": -0.04}], "passivated_in_HSE06": [{"charge": "0", "net_spin_moment_mu_B": 0, "atoms": [{"atom": "N256", "bonds_angstrom": {"H258": 1.021, "H257": 1.022, "Si2": 1.857, "Al145": 2.162}, "bond_angles_degrees": [101.5, 102.6, 104.8, 106.1, 110.1, 128.8], "iao_charge": -0.82}, {"atom": "H257", "bonds_angstrom": {"N256": 1.022}, "iao_charge": 0.32}, {"atom": "H258", "bonds_angstrom": {"N256": 1.021}, "iao_charge": 0.33}, {"atom": "Si2", "bonds_angstrom": {"O116": 1.65, "N256": 1.857, "Si10": 2.342, "Si9": 2.346}, "bond_angles_degrees": [104.8, 106.0, 108.2, 109.6, 111.3, 117.0], "iao_charge": 0.92, "iao_charge_in_the_clean_stack": 0.67}], "new_bonds_angstrom": {"Si2–N256": 1.86, "Al145–N256": 2.16, "N256–H257": 1.02, "N256–H258": 1.02}, "largest_move_of_a_host_atom_angstrom": {"within 5 Å": 0.42, "beyond": 0.17}, "included_correction_for_periodic_images_eV": -0.01, "near_atoms_angstrom": {"N256": [-0.07, -0.14, -0.38], "H257": [0.18, -1.02, 0.08], "H258": [0.85, 0.28, -0.58], "Si2": [-0.96, 0.88, 0.89], "Al145": [-0.72, -0.71, -2.36], "O147": [-2.08, 0.44, -1.87], "O116": [-2.04, 2.0, 0.34], "Si10": [0.59, 2.1, 2.15], "Si9": [-2.13, -0.66, 2.23], "O217": [0.97, -1.08, -2.86], "O123": [2.12, -2.46, -0.79], "O179": [2.07, 1.35, -2.7], "Si5": [2.5, -2.66, 0.76], "O125": [1.94, 3.12, -0.65], "O122": [-0.98, -3.69, -0.07], "O176": [-1.67, -2.21, -2.63], "O124": [3.91, 0.73, -0.5], "Al229": [1.46, 2.98, -2.28], "Al163": [-2.09, -3.31, -1.29], "Al172": [1.2, 0.4, -3.96], "Si12": [0.8, -3.4, 2.28], "Al133": [3.78, 1.22, -2.15], "Si3": [-3.24, 3.08, 0.78]}}], "hydrogen's_vibrations_in_r²SCAN": {"charge": "0", "stretches_with_only_that_bond's_atoms_moving_per_cm": [{"bond": "N256–H258", "length_angstrom": 1.024, "with_H": {"harmonic": 3396, "anharmonic_fundamental": 3247}, "with_D": {"harmonic": 2482, "anharmonic_fundamental": 2402}}]}, "charges_tried_and_not_held_with_the_passivant": {"r²SCAN": {"+2": "a hole lay in the stack's own filled states, wholly or in part", "+1": "a hole lay in the stack's own filled states, wholly or in part"}}, "run_times": ["r²SCAN relaxation in our DFT code, 12 runs (254 to 255 atoms): 63 to 571 s each on 16 vCPUs (AMD EPYC, Intel Xeon).", "search of the defect's forms with the learned potential PET-MAD, 3 runs (254 to 257 atoms): 393 to 525 s each on 16 vCPUs (AMD EPYC, Intel Xeon).", "r²SCAN single point with a search for lower states in our DFT code, 4 runs (254 to 255 atoms): 123 to 376 s each on 16 vCPUs (AMD EPYC, Intel Xeon).", "r²SCAN rough single points on the proposed forms in our DFT code, 4 runs (254 to 257 atoms): 60 to 107 s each on 16 vCPUs (AMD EPYC, Intel Xeon).", "HSE06 relaxation in our DFT code (255 atoms): 289 s on 16 vCPUs (AMD EPYC).", "HSE06 single point with a search for lower states in our DFT code (255 atoms): 433 s on 32 vCPUs (AMD EPYC).", "HSE06 relaxation in our DFT code, 4 runs (254 atoms): 17 to 23 s each on one H200.", "HSE06 single point with a search for lower states in our DFT code, 3 runs (254 atoms): 29 to 40 s each on one H200.", "HISS single point with a search for lower states in our DFT code, 3 runs (254 atoms): 46 to 69 s each on one H200.", "HISS single point with a search for lower states in our DFT code (255 atoms): 512 s on 32 vCPUs (AMD EPYC).", "TASK single point with a search for lower states in our DFT code, 4 runs (254 to 255 atoms): 87 to 234 s each on 16 vCPUs (AMD EPYC, Intel Xeon).", "r²SCAN relaxation in our DFT code, 9 runs (255 to 257 atoms): 10 to 21 s each on one H100.", "relaxations with a learned potential, and not DFT, 2 runs (257 atoms): 7 s each on one shared H100.", "r²SCAN single point with a search for lower states in our DFT code (257 atoms): 11 s on one H100.", "HSE06 relaxation in our DFT code (257 atoms): 17 s on one H100.", "HSE06 single point with a search for lower states in our DFT code (257 atoms): 34 s on one H100.", "HISS single point with a search for lower states in our DFT code (257 atoms): 49 s on one H100.", "r²SCAN displacements of hydrogen in our DFT code (257 atoms): 334 s on 16 vCPUs (AMD EPYC 9755)."]}